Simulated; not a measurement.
{"material": "Cmcm TiSi₂(010) on Fm-3m ZrN(100)", "family": "joints between two conductors", "design": {"substrate": "ZrN", "film": "TiSi2 Cmcm", "fit": 1}, "method": "One abrupt interface between two stoichiometric slabs in vacuum, at 0 K, with the film strained to the substrate. Indices are on the axes of each space group's standard setting. Each crystal was relaxed beforehand in r²SCAN+rVV10 in VASP. The learned potential PET-MAD ranked its faces and endings, and with D3 chose the arrangement, and but for magnetic metals and some other magnets set the film's thinning and inner displacements and each slab's far face, which DFT holds as they are. r²SCAN+rVV10 in our DFT code (PAW, 480 eV, dipole correction) relaxed up to 6 Å on each side of the interface, and the same atoms of each slab alone, for up to three pairs of endings. The values are those of the pair with the highest work of separation less the cost of its two cuts, which is the potential's less what the bare slabs gain in DFT. That pair's bare film is then compared, by its shape, with a table, made once beforehand, of the substrates that this library's calculations relaxed for the same cut of its face. Here the most like of them lies clearly above the lowest in a cell that tiles this one, of those with no more paired anions. So the film is also started from that lowest slab, strained to fit, and relaxed and run in the same way as the search's. It ends 0.37 J/m² lower, so the work of separation, the film's bare levels and the contact potential are that film's.", "check_against_measurements": {"summary": "The works were compared with published values for 30 pairs. The 6 pairs of solid elements, whose values rest on estimated surface energies, were 0.27 J/m² off (root mean square), but the 24 of a metal on a carbide, nitride or boride, mostly measured as liquid drops and then raised by 28% (the median by which the solid metals' calculated surface energies exceed their liquids' measured surface tensions), were 1.3 J/m² too high on average, and their differences hardly beat predicting none (1.15 against 1.26 J/m²). The work functions of 41 faces, nearly all of elements, were 0.31 eV off, and 0.11 eV too low on average. Works between other compounds, and the distance, are unchecked. About a fifth of the library was added after this comparison: most of its magnets, ordered alloys and semimetals, every crystal of over 24 atoms, and those with Pr, Nd or a noble gas.", "properties": {"work of separation": {"bar": "missed, with an error in a change of 1.18 J/m², against a bar of 0.45 and 1.44 for predicting no change", "least_change_taken_as_resolved": "1.45 J/m²"}, "contact potential": {"bar": "missed, with an error in a change of 0.41 eV, against a bar of 0.30 and 0.82 for predicting no change", "least_change_taken_as_resolved": "0.45 eV"}}}, "warnings": ["Nothing tests how far the two crystals would react in time, or whether this interface could be grown. Other faces, endings or oxygen contents can give very different values."], "caution": "Some of these results are doubtful; see the notes after them.", "substrate": {"formula": "ZrN", "space_group": "Fm-3m", "lattice_lengths_A": [4.58, 4.58, 4.58], "face": "(100)", "cells_in_the_ending": 1, "outer_planes_before_relaxing": "ZrN, ZrN at 2.3 Å", "on_the_relaxed_bare_face": "each element's outermost atom lies at a depth of 0.0 Å for N and 0.1 Å for Zr", "bare_work_function_eV": 2.12}, "film": {"formula": "TiSi2", "space_group": "Cmcm", "lattice_lengths_A": [3.522, 13.501, 3.563], "face": "(010)", "cells_in_the_ending": 1, "outer_planes_before_relaxing": "Si₂, Ti at 2.0 Å, Si at 2.6 Å", "on_the_relaxed_bare_face": "each element's outermost atom lies at a depth of 0.0 Å for Si and 2.9 Å for Ti", "note": "The lattice lengths are the unstrained crystal's, and the bare levels the strained film's.", "bare_work_function_eV": 4.94}, "fit": "4 cells of TiSi₂(010) on 5 of ZrN(100), with [001] along [01-3], in 52.4 Å² and 108 atoms; the film is strained by +2.8% and +1.6% in the plane and −1.0% along its normal", "values": {"work_of_separation_J_per_m2": 2.11, "shortest_distance_across_A": 2.83, "contact_potential_eV": 2.82}, "standard_errors": {"work_of_separation_J_per_m2": 0.07, "shortest_distance_across_A": 0.45, "contact_potential_eV": 0.36}, "definitions": {"work_of_separation_J_per_m2": "The energy to part the interface into two relaxed slabs, with the film still strained.", "shortest_distance_across_A": "The shortest distance between an atom of the substrate and one of the film.", "contact_potential_eV": "The film's work function less the substrate's, on the bare faces that join.", "standard_errors": "Rough allowances for tied endings or joined cells, a field in a slab, charge in r²SCAN's bands or a semimetal's gap on the k-mesh. They aren't statistical, and leave out the method's own error."}, "search": ["the learned potential PET-MAD, with D3's dispersion, relaxed 30 placings of 3 pairs of endings, and has a work of separation of 2.21 J/m² for this one, against its own bare slabs", "ZrN ends, before relaxing and in one cell of its face, in ZrN, ZrN at 2.3 Å", "TiSi₂ ends, before relaxing and in one cell of its face, in Si₂, Ti at 2.0 Å, Si at 2.6 Å"], "other_endings": ["with TiSi₂ ending in Ti, Si at 0.6 Å, Si at 2.2 Å, Ti at 2.8 Å, the search's own cells rank 0.19 J/m² behind in the same DFT, and that pair was taken no further", "with TiSi₂ ending in Si, Ti at 0.6 Å, Si₂ at 2.6 Å, the search's own cells rank 0.48 J/m² behind in the same DFT, and that pair was taken no further", "another pair of endings ties with the first, in this ranking or in the potential's alone, so its values could have come first"], "bonding": "shortest distance across 2.83 Å (Si–Zr, the film's atom first); contacts within 1.17 times their covalent radii and 0.7 Å of both atoms' shortest: Si–Zr 22.9 per nm² at 2.83–3.19 Å", "structure": {"cell_A": [[3.239, 6.477, 0.0], [-6.477, 3.239, 0.0], [0.0, 0.0, 40.32]], "symbols": "Zr N Zr N Zr N Zr N Zr N Zr N Zr N Zr N Zr N Zr N Zr N Zr N Zr N Zr N Zr N Zr N Zr N Zr N Zr N Zr N Zr N Zr N Zr N Zr N Zr N Zr N Zr N Zr N Zr N Zr N Ti Si Si Ti Si Si Ti Si Si Ti Si Si Ti Si Si Ti Si Si Ti Si Si Ti Si Si Ti Si Si Ti Si Si Ti Si Si Ti Si Si Ti Si Si Ti Si Si Ti Si Si Ti Si Si", "substrate_atoms": 60, "positions_from_the_learned_potential_A": [[-1.62, 4.86, 7.62], [-3.23, 6.48, 7.42], [-3.24, 3.24, 9.81], [-1.62, 4.86, 9.78], [-1.62, 4.86, 12.09], [-0.0, 3.24, 12.09], [-3.24, 3.24, 14.38], [-1.62, 4.86, 14.38], [-1.6, 4.84, 16.69], [-3.24, 3.24, 16.76], [-3.2, 3.22, 19.08], [-1.61, 4.88, 18.86], [-1.62, 8.1, 7.62], [-6.47, 3.24, 7.42], [-3.24, 6.48, 9.81], [-1.62, 8.1, 9.78], [-1.62, 8.1, 12.09], [-0.0, 6.48, 12.09], [-3.24, 6.48, 14.38], [-1.62, 8.1, 14.38], [-1.62, 8.1, 16.67], [-3.24, 6.47, 16.76], [-3.27, 6.5, 19.09], [-1.61, 8.1, 18.82], [-4.86, 4.86, 7.62], [0.0, 3.24, 7.42], [-3.24, 9.71, 9.81], [-4.86, 4.86, 9.78], [-4.86, 4.86, 12.09], [-3.24, 3.24, 12.09], [0.0, 0.0, 14.38], [-4.86, 4.86, 14.38], [-4.87, 4.88, 16.68], [3.24, 6.48, 16.76], [0.02, 0.04, 19.08], [-4.86, 4.83, 18.86], [1.62, 4.86, 7.62], [0.0, 6.48, 7.42], [-0.0, 3.24, 9.81], [1.62, 4.86, 9.78], [1.62, 4.86, 12.09], [-3.24, 6.48, 12.09], [0.0, 3.24, 14.38], [1.62, 4.86, 14.38], [1.6, 4.84, 16.69], [0.0, 3.24, 16.7], [0.01, 3.24, 19.51], [1.65, 4.85, 18.86], [-1.62, 1.62, 7.62], [-3.23, 3.24, 7.42], [-0.0, 6.48, 9.81], [-1.62, 1.62, 9.78], [-1.62, 1.62, 12.09], [-0.0, 0.0, 12.09], [0.0, 6.48, 14.38], [-1.62, 1.62, 14.38], [-1.6, 1.64, 16.68], [0.01, 6.48, 16.76], [-0.02, 6.44, 19.09], [-1.64, 1.63, 18.86], [0.01, 3.24, 32.9], [-4.04, 7.29, 32.74], [-4.85, 5.67, 31.02], [0.82, 4.85, 30.41], [0.01, 3.24, 28.46], [-4.04, 7.29, 28.45], [-4.85, 5.67, 26.48], [0.81, 4.85, 25.91], [-3.23, 4.86, 24.36], [-4.05, 7.34, 23.75], [-4.8, 5.79, 21.79], [0.7, 4.91, 21.78], [1.63, 6.48, 32.9], [-5.66, 4.05, 32.74], [-3.23, 8.91, 31.02], [-0.8, 1.61, 30.41], [1.63, 6.48, 28.46], [-5.66, 4.05, 28.45], [-3.23, 8.91, 26.48], [-0.79, 1.63, 25.91], [-1.61, 8.1, 24.37], [-5.61, 4.06, 23.75], [-3.23, 8.87, 21.79], [-0.67, 1.57, 21.78], [-3.23, 4.86, 32.9], [-0.8, 5.67, 32.74], [-1.61, 4.05, 31.02], [-2.42, 6.47, 30.41], [-3.23, 4.86, 28.46], [-0.8, 5.67, 28.45], [-1.61, 4.05, 26.48], [-2.42, 6.48, 25.93], [0.01, 3.24, 24.3], [-0.84, 5.66, 23.75], [-1.65, 3.92, 21.8], [-2.38, 6.47, 21.78], [-1.61, 8.09, 32.9], [-2.42, 2.43, 32.74], [0.01, 7.29, 31.02], [-4.04, 3.23, 30.41], [-1.61, 8.1, 28.46], [-2.42, 2.43, 28.45], [0.01, 7.29, 26.48], [-4.03, 3.24, 25.93], [1.63, 6.48, 24.36], [-2.41, 2.38, 23.75], [0.02, 7.32, 21.79], [-4.07, 3.25, 21.78]], "relaxed_positions_A": [[-1.62, 4.86, 7.62], [-3.23, 6.48, 7.42], [-3.24, 3.24, 9.81], [-1.62, 4.86, 9.78], [-1.62, 4.86, 12.09], [0.0, 3.24, 12.09], [-3.24, 3.24, 14.38], [-1.62, 4.86, 14.38], [-1.61, 4.84, 16.69], [-3.25, 3.24, 16.74], [-3.18, 3.21, 19.08], [-1.62, 4.87, 18.86], [-1.62, 8.1, 7.62], [-6.47, 3.24, 7.42], [-3.24, 6.48, 9.81], [-1.62, 8.1, 9.78], [-1.62, 8.1, 12.09], [0.0, 6.48, 12.09], [-3.24, 6.48, 14.38], [-1.62, 8.1, 14.38], [-1.62, 8.1, 16.7], [-3.23, 6.48, 16.74], [-3.29, 6.51, 19.08], [-1.62, 8.1, 18.84], [-4.86, 4.86, 7.62], [0.0, 3.24, 7.42], [-3.24, 9.71, 9.81], [-4.86, 4.86, 9.78], [-4.86, 4.86, 12.09], [-3.24, 3.24, 12.09], [0.0, 0.0, 14.38], [-4.86, 4.86, 14.38], [-4.87, 4.87, 16.69], [3.24, 6.47, 16.74], [0.03, 0.06, 19.08], [-4.86, 4.85, 18.86], [1.62, 4.86, 7.62], [0.0, 6.48, 7.42], [-0.0, 3.24, 9.81], [1.62, 4.86, 9.78], [1.62, 4.86, 12.09], [-3.24, 6.48, 12.09], [0.0, 3.24, 14.38], [1.62, 4.86, 14.38], [1.6, 4.85, 16.69], [0.0, 3.24, 16.69], [0.0, 3.24, 19.54], [1.64, 4.86, 18.86], [-1.62, 1.62, 7.62], [-3.23, 3.24, 7.42], [-0.0, 6.48, 9.81], [-1.62, 1.62, 9.78], [-1.62, 1.62, 12.09], [0.0, 0.0, 12.09], [0.0, 6.48, 14.38], [-1.62, 1.62, 14.38], [-1.6, 1.63, 16.69], [-0.0, 6.49, 16.74], [-0.03, 6.41, 19.08], [-1.63, 1.62, 18.86], [0.0, 3.24, 32.91], [-4.04, 7.29, 32.75], [-4.85, 5.67, 31.03], [0.81, 4.85, 30.42], [0.01, 3.24, 28.47], [-4.04, 7.29, 28.46], [-4.85, 5.67, 26.49], [0.81, 4.85, 25.92], [-3.23, 4.86, 24.38], [-4.04, 7.32, 23.81], [-4.81, 5.79, 21.78], [0.68, 4.92, 21.75], [1.62, 6.48, 32.91], [-5.66, 4.05, 32.75], [-3.24, 8.91, 31.03], [-0.81, 1.62, 30.42], [1.63, 6.48, 28.47], [-5.66, 4.05, 28.46], [-3.23, 8.91, 26.49], [-0.79, 1.63, 25.92], [-1.61, 8.1, 24.38], [-5.63, 4.05, 23.8], [-3.22, 8.89, 21.8], [-0.67, 1.56, 21.75], [-3.24, 4.86, 32.91], [-0.81, 5.67, 32.75], [-1.62, 4.05, 31.03], [-2.43, 6.47, 30.42], [-3.23, 4.86, 28.47], [-0.8, 5.67, 28.46], [-1.61, 4.05, 26.49], [-2.42, 6.48, 25.95], [0.01, 3.24, 24.3], [-0.83, 5.67, 23.8], [-1.66, 3.93, 21.79], [-2.41, 6.48, 21.77], [-1.62, 8.1, 32.91], [-2.42, 2.43, 32.75], [0.0, 7.29, 31.03], [-4.04, 3.23, 30.42], [-1.61, 8.1, 28.47], [-2.42, 2.43, 28.46], [0.01, 7.29, 26.49], [-4.04, 3.24, 25.95], [1.63, 6.48, 24.37], [-2.43, 2.4, 23.81], [-0.01, 7.3, 21.8], [-4.06, 3.23, 21.77]], "largest_force_eV_per_A": 0.032}, "notes_on_the_results": {"warnings": ["Alone, the slab of TiSi₂ has rearranged, moving an atom of Si by 2.1 Å. Its bare levels are that slab's, and the work is measured against it.", "The joined cell is the search's own, and wasn't started again from the lower bare film, so it may not be the lowest. A lower one would have a higher work, and could have another line-up and dipole.", "The comparison with measurements had each search's own bare slabs and joined cell, so it doesn't test a work that is found this way."]}, "run_times": ["structure search with the learned potential PET-MAD and D3 (108 atoms): 106 s on 16 vCPUs (AMD EPYC).", "r²SCAN+rVV10 relaxation of a slab in our DFT code, 7 runs (48 to 108 atoms): 20 to 159 s each on 16 vCPUs (AMD EPYC, Intel Xeon).", "r²SCAN+rVV10 single point of a slab in our DFT code, 7 runs (48 to 108 atoms): 36 to 526 s each on 16 vCPUs (Intel Xeon).", "r²SCAN+rVV10 relaxation of the film that starts from the table's slab in our DFT code (48 atoms): 163 s on 16 vCPUs (Intel Xeon).", "r²SCAN+rVV10 single point of the film that starts from the table's slab in our DFT code (48 atoms): 140 s on 16 vCPUs (Intel Xeon)."]}